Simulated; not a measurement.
{"formula": "TiCo5Ga2", "space_group": "I4/mmm", "property": "plasma frequency and Fermi velocity", "method": {"name": "r²SCAN", "program": "The DFT code and BoltzTraP2 26.3.1", "known_error": "In our tests on 28 metals, its plasma frequencies missed the measured ones by 13% in the median and were mostly too high, most of all in the magnets Fe and FeSn, at 1.7 and 2.6 times the measured."}, "notes": ["BoltzTraP2 interpolated the bands from 187 irreducible k-points. The sums over the Fermi surface are at 300 K, without spin–orbit coupling. The plasma frequency is Drude's, unscreened. All electrons are taken to have one mean free path λ, which isn't calculated. Correlations that make electrons heavier are left out.", "These are the figures of the magnetic order that is given, and can change much with that order.", "The remaining notes are on the crystal's structure and ground state.", "r²SCAN puts the magnetic metals Cr, Fe and Co too low in energy beside many of their compounds, so one that has been made can seem unstable, most of all where that element is among its competing phases.", "r²SCAN can give a metal moments that are too large, or that the real one lacks, and can choose the wrong order."], "values": {"plasma_frequency_eV": 4.24, "rms_fermi_velocity_1e5_m_per_s": 4.79, "resistivity_times_mean_free_path_1e-16_ohm_m2": 15.6, "lowest_plasma_frequency_eV": 2.77, "highest_plasma_frequency_eV": 4.81, "resistivity_times_mean_free_path_along_best_axis_1e-16_ohm_m2": 12.4, "resistivity_times_mean_free_path_along_worst_axis_1e-16_ohm_m2": 31.8, "spin_polarisation_of_current_percent": 72}, "structure": {"cell": {"a": 4.091, "c": 11.455}, "sites": [["Ti", "2a", 0, 0, 0], ["Co", "2b", 0, 0, 0.5], ["Co", "8g", 0, 0.5, 0.1218], ["Ga", "4e", 0, 0, 0.2531]], "relaxed_in": "r²SCAN", "starting_structure": "a calculated one from the Alexandria database"}, "ground_state": {"method": "r²SCAN", "program": "dft", "energy_above_hull_meV_per_atom": 97, "magnetic_order": "ferromagnetic"}, "notes_on_the_results": {"notes": ["The plasma frequency is 4.81 eV in the ab plane and 2.77 along c, with a root mean square of 4.24.", "The resistivity times λ is 12.4 × 10⁻¹⁶ Ω m² in the ab plane and 31.8 along c, with a harmonic mean of 15.6.", "The mean plasma frequency is 3.93 eV for the majority spin and 1.58 eV for the minority spin, which add in squares. In these sums the two spins have 0.18 and 0.18 states per eV and atom, with root-mean-square velocities of 6.32 and 2.50 × 10⁵ m/s. With one relaxation time, the current's spin polarisation is 72%, in favour of the majority spin."]}, "run_times": {"this_property": ["r²SCAN single point with band energies, 3 runs (8 atoms, 864 k-points, spin-polarised): from 8 s (bands at 187 k-points) to 21 s (bands at 320 k-points) on 16 vCPUs, summing to 48 s.", "BoltzTraP2, band interpolation and Boltzmann transport, 2 runs (8 atoms, 13 bands): 11 s (87 irreducible k-points) and 13 s (187 irreducible k-points) on 4 vCPUs (AMD EPYC).", "Together these used 14 vCPU-minutes."]}}